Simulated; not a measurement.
{"formula": "PtCOI2", "space_group": "C2/c", "property": "relaxed structure and formation energy", "method": {"name": "r²SCAN+rVV10", "program": "our DFT code", "known_error": "On crystals of molecules or chains in our tests, it missed measured formation enthalpies by 0.07 eV per atom and volumes by 3% on average. Its competing phases and elements may have used any of our builds. Put on one zero, their energies agreed within 0.13 meV per atom in nine of ten, but about one magnetic run in fifty ended in another state."}, "notes": ["The values with spin–orbit coupling rest on a further run, with no atom moved. All the others leave it out. In our tests on six compounds, our DFT code and VASP differed by 0.01 eV per atom on average in the coupling's effect on the formation energy.", "The hull is built from a list of measured and predicted phases of these elements, in the same method. Most of those were relaxed by a learned potential and then loosely by DFT, which in a few left the potential's cell as it was.", "In our tests the cohesive energies of 22 transition metals missed by 0.4 eV per atom on average, and a compound carries its elements' errors in proportion.", "The cohesive energy is relative to free atoms, and not to free molecules.", "A label such as I1 counts that element's sites, in the structure's order.", "Our list of phases has no other structure of this formula, so none was compared."], "caution": "Some of these results are doubtful; see the notes after them.", "values": {"formation_energy_eV_per_atom": -0.411, "energy_above_hull_meV_per_atom": 115, "cohesive_energy_eV_per_atom": 4.33, "band_gap_eV": 1.8, "gap_is_direct": false, "least_direct_gap_eV": 1.89, "density_g_per_cm3": 5.62, "volume_Å3_per_atom": 28.16, "magnetic_order": "none", "formation_energy_with_spin_orbit_eV_per_atom": -0.389, "band_gap_with_spin_orbit_eV": 1.71, "least_direct_gap_with_spin_orbit_eV": 1.79, "dimensions_of_bonding": 0, "is_polar": false, "nearest_neighbours_Å": {"C–O": 1.14, "Pt–C": 1.85, "Pt–I": 2.63}, "neighbours": {"Pt": "1 C at 1.85 Å and 4 I (1 at 2.63, 2 at 2.65 and 1 at 3.43 Å) [PtCI₃ square, angles 85 to 97°]", "C": "1 O at 1.14 Å and 1 Pt at 1.85 Å (O–C–Pt 178°)", "O": "1 C at 1.14 Å", "I1": "2 Pt at 2.65 Å (95° apart)", "I2": "2 Pt at 2.63 and 3.43 Å (171° apart)"}, "shortest_distances_of_other_pairs_Å": {"Pt–O": 2.98, "Pt–Pt": 3.9}, "lowest_mixture_of_other_formulas": [{"formula": "Pt7I15", "space_group": "Im-3m", "share_of_atoms": 0.587, "formation_energy_eV_per_atom": -0.19, "structure_is_from": "our own calculations"}, {"formula": "CO2", "space_group": "Pa-3", "share_of_atoms": 0.3, "formation_energy_eV_per_atom": -1.384, "structure_is_from": "the Materials Project"}, {"formula": "C", "share_of_atoms": 0.1}, {"formula": "Pt", "share_of_atoms": 0.013}], "energy_above_that_mixture_meV_per_atom": 115}, "structure": {"cell": {"a": 10.645, "b": 8.837, "c": 12.904, "beta": 111.9}, "sites": [["Pt", "8f", 0.1782, 0.0886, 0.0782], ["C", "8f", 0.1461, 0.4327, 0.9143], ["O", "8f", 0.0365, 0.4452, 0.9063], ["I", "8f", 0.0708, 0.1235, 0.4253], ["I", "8f", 0.2391, 0.1927, 0.7739]], "relaxed_in": "r²SCAN+rVV10", "before_relaxation": {"source": "a calculated one from the Materials Project", "space_group": "C2/c", "cell": {"a": 11.183, "b": 9.588, "c": 13.735, "beta": 113.19}, "sites": [["Pt", "8f", 0.1738, 0.0808, 0.0792], ["C", "8f", 0.157, 0.439, 0.9124], ["O", "8f", 0.0515, 0.4515, 0.9061], ["I", "8f", 0.0669, 0.1108, 0.4291], ["I", "8f", 0.2484, 0.2169, 0.779]]}}, "notes_on_the_results": {"notes": ["DFT reaches this structure both by itself and after a learned potential has taken the relaxation's first steps. No distortion of lower symmetry was looked for, except any that an order of spins or orbitals brings, so the crystal may be unstable against one.", "Through its 4 I, Pt shares an edge with 1 Pt, and corners with 2 Pt (Pt–I–Pt 171°). That count leaves out C and O.", "The strongest bonds, judged by their lengths, form separate Pt₂C₂O₂I₄ groups, and the shortest contact between those is O–O at 2.96 Å.", "The formation energy is relative to fcc Pt, graphite, O₂ molecules and solid I₂.", "No moments survive from a start with parallel spins.", "The band gap is indirect, from the zone-boundary point k = (1, 0, 0) to a point near k = (0.2, 0.67, 0.2). The least direct gap lies at the zone-boundary point k = (1, 0, 0). Here k is in the reciprocal axes of the conventional cell.", "In our tests on crystals of molecules, so narrow a gap in r²SCAN+rVV10 was typically 25 to 40% narrower than HSE06's."]}, "run_times": {"relaxation_and_ground_state": ["Our DFT code, r²SCAN+rVV10 single point, 2 runs (20 atoms, spin-polarised): 5 s (16 k-points) and 6 s (18 k-points) on 16 vCPUs (AMD EPYC).", "Our DFT code, r²SCAN+rVV10 single point (20 atoms, 15 k-points): 16 s on 4 vCPUs (Intel Xeon).", "Our DFT code, r²SCAN+rVV10 relaxation, 4 runs (20 atoms): from 9 s (15 k-points, 6 steps) to 14 s (72 k-points, 2 steps) on 16 vCPUs, summing to 48 s.", "Our DFT code, r²SCAN+rVV10 single point with band energies, 2 runs (20 atoms, 24 k-points): 12 s (bands at 52 k-points) and 20 s (bands at 73 k-points) on 16 vCPUs.", "Our DFT code, r²SCAN+rVV10+SOC single point with band energies (20 atoms, 15 k-points, bands at 12 k-points): 27 s on 16 vCPUs (Intel Xeon).", "Together these used 33 vCPU-minutes."]}}